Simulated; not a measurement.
{"formula": "IrPS", "space_group": "P2_1/c", "property": "Bader charges", "method": {"name": "r²SCAN, with Bader's analysis of the density", "program": "our DFT code", "known_error": "In our tests on over 100 crystals, our DFT code's and VASP's mean charges of an element differed by 0.01 e in the median, and by about 0.3 e at most, in perchlorates, where our DFT code's match a calculation with all the electrons."}, "notes": ["A Bader charge is not an oxidation state: in a salt it's usually smaller, and in an alloy it also counts how the atoms share the space.", "Our own script averages the atoms' charges, and gives any maximum of the density on a bond between two like atoms of a non-metal or metalloid to those atoms.", "The values leave out spin–orbit coupling.", "The remaining notes are on the crystal's structure and ground state.", "The gap in r²SCAN is typically 20 to 30% too narrow, by our tests."], "structure": {"cell": {"a": 5.838, "b": 5.673, "c": 5.8, "beta": 102.1}, "sites": [["Ir", "4e", 0.2428, 0.008, 0.2483], ["P", "4e", 0.1451, 0.1157, 0.8534], ["S", "4e", 0.3433, 0.6146, 0.1606]], "relaxed_in": "r²SCAN", "starting_structure": "a calculated one from the Alexandria database"}, "values": {"mean_charges_e": {"Ir": 0.18, "P": 0.35, "S": -0.53}, "mean_basin_volumes_Å3": {"Ir": 16.6, "P": 13.7, "S": 16.7}}, "ground_state": {"method": "r²SCAN", "program": "our DFT code", "energy_above_hull_meV_per_atom": 41, "magnetic_order": "none"}, "notes_on_the_results": {"notes": ["The remaining notes are on the crystal's structure and ground state.", "The crystal lies 41 meV per atom above another structure of this formula, one built by analogy with a form of IrSbS, in space group Pca2_1."]}, "run_times": {"this_property": ["Our DFT code, r²SCAN single point with Bader charges (12 atoms, 200 k-points): 26 s on 4 vCPUs (AMD EPYC)."]}}